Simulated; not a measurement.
{"formula": "Co5MnS8", "space_group": "F-43m", "property": "relaxed structure and formation energy", "method": {"name": "r²SCAN", "program": "dft", "known_error": "On compounds other than oxides and halides in our tests, it missed measured formation enthalpies by 0.06 eV per atom and volumes by 1.6% on average. Its competing phases and elements may have used one too. Put on one zero, their energies agreed within 0.13 meV per atom in nine of ten, but about one magnetic run in fifty ended in another state."}, "notes": ["A learned potential took the relaxation's first steps, and DFT finished it. No distortion of lower symmetry was looked for, except any that an order of spins or orbitals brings, so the crystal may be unstable against one.", "The hull is built from a list of measured and predicted phases of these elements, in the same method. Most of those were relaxed by a learned potential and then loosely by DFT, which in a few left the potential's cell as it was.", "In our tests the cohesive energies of 22 transition metals missed by 0.4 eV per atom on average, and a compound carries its elements' errors in proportion.", "A label such as Co1 counts that element's sites, in the structure's order.", "Our list of phases has no other structure of this formula, so none was compared.", "r²SCAN's large moments can open a gap in a chalcogenide or pnictide of Fe, Co or Ni that is really a metal, as FeSe is, though a real gap may also be over twice as wide.", "r²SCAN can choose the wrong magnetic order, or give one to a crystal that really has none."], "structure": {"cell": {"a": 9.547}, "sites": [["Co", "4a", 0, 0, 0], ["Co", "16e", 0.6252, 0.6252, 0.6252], ["Mn", "4c", 0.25, 0.25, 0.25], ["S", "16e", 0.3898, 0.3898, 0.3898], ["S", "16e", 0.8626, 0.8626, 0.8626]], "relaxed_in": "r²SCAN", "before_relaxation": {"source": "a calculated one from the Alexandria database", "space_group": "F-43m", "cell": {"a": 9.431}, "sites": [["Co", "4a", 0, 0, 0], ["Co", "16e", 0.6267, 0.6267, 0.6267], ["Mn", "4c", 0.25, 0.25, 0.25], ["S", "16e", 0.3873, 0.3873, 0.3873], ["S", "16e", 0.866, 0.866, 0.866]]}}, "values": {"formation_energy_eV_per_atom": -0.606, "energy_above_hull_meV_per_atom": 9, "cohesive_energy_eV_per_atom": 4.21, "band_gap_eV": 0.51, "gap_is_direct": false, "least_direct_gap_eV": 0.63, "density_g_per_cm3": 4.63, "volume_Å3_per_atom": 15.54, "magnetic_order": "ferrimagnetic", "kind_of_order_is_decided_in_this_method": true, "net_moment_μB_per_formula_unit": 2.0, "dimensions_of_bonding": 3, "is_polar": false, "nearest_neighbours_Å": {"Co–S": 2.26, "Mn–S": 2.31}, "neighbours": {"Co1": "4 S at 2.27 Å [CoS₄ tetrahedron]", "Co2": "6 S (3 at 2.26 and 3 at 2.27 Å) [CoS₆ octahedron, angles 83 to 97°]", "Mn": "4 S at 2.31 Å [MnS₄ tetrahedron]", "S1": "3 Co at 2.26 Å and 1 Mn at 2.31 Å", "S2": "4 Co at 2.27 Å"}, "shortest_distances_of_other_pairs_Å": {"Co–Co": 3.37, "Co–Mn": 3.96}, "lowest_mixture_of_other_formulas": [{"formula": "Co3S4", "space_group": "Fd-3m", "share_of_atoms": 0.75, "formation_energy_eV_per_atom": -0.541, "structure_is_from": "the Materials Project"}, {"formula": "MnS", "space_group": "F-43m", "share_of_atoms": 0.143, "formation_energy_eV_per_atom": -1.12, "structure_is_from": "the Materials Project"}, {"formula": "CoS2", "space_group": "Pa-3", "share_of_atoms": 0.107, "formation_energy_eV_per_atom": -0.46, "structure_is_from": "the Materials Project"}], "energy_above_that_mixture_meV_per_atom": 9}, "notes_on_the_results": {"notes": ["Through its 4 S, Co1 shares corners with 12 Co (Co–S–Co 121°). Through its 6 S, Co2 shares edges with 6 Co, and corners with 3 Co (Co–S–Co 121°) and 3 Mn. Through its 4 S, Mn shares corners with 12 Co.", "The formation energy is relative to ferromagnetic fcc Co (lower in r²SCAN than its usual form), antiferromagnetic δ-Mn (lower in r²SCAN than its usual form) and orthorhombic S₈.", "The MnS in the mixture lies 45 meV per atom below its usual form, which is in space group Fm-3m (COD 9008675).", "The relaxed crystal is itself among the listed phases, one built by analogy with a form of NiCo₅S₈.", "The band gap is indirect, from L to a point near k = (1, 0.08, 0.08). Both edges of the gap belong to the majority spin. The least direct gap within one spin lies at W. Here k is in the reciprocal axes of the conventional cell."]}, "run_times": {"relaxation_and_ground_state": ["The learned potential PET-OMat, first guess at the structure, which DFT may not use (14 atoms): 7 s on 4 vCPUs (Intel Xeon).", "r²SCAN single point, 11 runs (14 atoms, spin-polarised): from 11 s (4×4×4 k-mesh) to 23 s (6×6×6 k-mesh, light settings) on 4 vCPUs (AMD EPYC), summing to 3.1 min.", "r²SCAN single point, 5 runs (spin-polarised, light settings): from 15 s (28 atoms, 64 k-points) to 25 s (56 atoms, 3×3×3 k-mesh) on 16 vCPUs (AMD EPYC), summing to 94 s.", "r²SCAN relaxation, 2 runs (14 atoms, spin-polarised): 12 s (5×5×5 k-mesh, 4 steps) and 17 s (6×6×6 k-mesh, 6 steps) on 16 vCPUs (AMD EPYC).", "r²SCAN single point with band energies (14 atoms, 6×6×6 k-mesh, bands at 30 k-points, spin-polarised): 14 s on 16 vCPUs (AMD EPYC).", "r²SCAN single point with band energies, 2 runs (14 atoms, 6×6×6 k-mesh, spin-polarised): 22 s (bands at 10 k-points) and 24 s (bands at 15 k-points) on 4 vCPUs (AMD EPYC).", "Together these used 53 vCPU-minutes."]}}